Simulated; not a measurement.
{"formula": "CaPdGe", "space_group": "P-62m", "property": "optical response and colour of a metal", "method": {"name": "r²SCAN", "program": "dft", "known_error": "In our tests on 21 metals, its reflectance near 633 nm missed the measured one by 4 percentage points in the median, but by 19 to 28 in copper, TiN and AuAl₂, and in an earlier test by 38 in VN."}, "notes": ["The spectrum is that of independent particles, without local fields or spin–orbit coupling. The free electrons' damping isn't calculated, but taken as 0.1 eV. The transitions between bands are smeared by 0.1 eV, and their lifetimes, which would smooth peaks and dips, are left out.", "A reflectance is a flat surface's at normal incidence, and the colour is that of its mirror reflection in daylight. They and ε are means over polarisations. The film is free-standing and has that mean ε, and the sunlight is AM1.5G. The sphere is far smaller than the wavelength, and a value for a range is a mean over photon energy.", "The lowest plasmon is taken as the first energy at which ε₁ rises through zero with an ε₂ under 2, or under 5 if that zero is sharp. The strongest peak of energy loss can lie far higher. Over 8 eV ε₁ often grazes zero, so the plasmon can be many eV wide, and another zero could have counted. Its energy hasn't been tested against measurement."], "values": {"unscreened_plasma_energy_of_free_electrons_eV": 4.06, "least_unscreened_plasma_energy_over_polarisations_eV": 3.6, "polarisation_of_plasmon_and_onset": "across c", "lowest_plasmon_eV": 13.47, "interband_onset_eV": null, "reflectance_percent": {"450 nm": 44, "550 nm": 56, "633 nm": 56, "650 nm": 55}, "permittivity_at_633_nm": {"ε1": -3.4, "ε2": 19}, "interband_ε2": {"0.5 eV": 27, "0.75 eV": 45, "1 eV": 37, "1.25 eV": 23, "1.5 eV": 20, "2 eV": 19, "3 eV": 9.5, "5 eV": 7.0}, "plasmonic_quality_−ε1/ε2_at_633_nm": 0.18, "colour_CIELAB": {"L*": 80, "a*": -2, "b*": 10, "C*": 10}, "sunlight_absorbed_by_an_opaque_piece_percent": 42, "daylight_through_a_10_nm_film_percent": 31, "width_of_hyperbolic_range_eV": 0.0, "absorption_of_a_small_sphere_in_water_um2_per_um3": {"400 to 700 nm": 22, "700 to 1350 nm": 5.9}, "mean_interband_ε2_from_800_to_2500_nm": 31}, "structure": {"cell": {"a": 7.081, "c": 4.06}, "sites": [["Ca", "3f", 0.4112, 0, 0], ["Pd", "1a", 0, 0, 0], ["Pd", "2d", "1/3", "2/3", 0.5], ["Ge", "3g", 0.7536, 0, 0.5]], "relaxed_in": "r²SCAN", "starting_structure": "a guess, made by putting other elements into a known structure and scaling its cell"}, "ground_state": {"method": "r²SCAN", "program": "dft", "energy_above_hull_meV_per_atom": 121, "magnetic_order": "none"}, "notes_on_the_results": {"notes": ["The free electrons' plasma energy is 4.06 eV (4.3 across c and 3.6 along c). The plasmon is given for light polarised across c, where the crystal conducts best. That polarisation's ε₁ first rises through zero at 0.67 eV, but with an ε₂ of 53 that is too damped to count as a plasmon. The lowest zero that is sharp, or has little loss, is the plasmon at 13.47 eV.", "Up to 8 eV, the mean ε₂ of the transitions between bands has local peaks of 45 at 0.8 eV and 9.9 at 3.2 eV. For light polarised across c, the ε₂ of the transitions between bands is already over 1 at 0.3 eV, the lowest energy that is looked at, so no onset is given. A clear window, in which it stays under 1 just above the plasmon, is looked for only where the plasmon lies under 5 eV.", "At 633 nm, by axis, ε is −5.2 + 22i across c and 0.27 + 15i along c. Depending on the polarisation, it reflects 60% across c and 48% along c, a contrast of 12 points.", "The absorption of a small sphere of it in water has no strong, clear peak between 0.5 and 5 eV, but rises to 68 μm² per μm³ by 5 eV. The sphere's plasmon needs ε₁ near −3.5 and a small ε₂.", "From 0.71 eV to 3.27 eV, ε₁ is negative for one polarisation and positive for another, and that is the widest of several such stretches. But to count as hyperbolic it has to be larger in size than ε₂ in both, and no such range is 0.05 eV wide. Within that stretch it comes nearest at 2.68 eV, where ε is −4.1 + 7.8i across c and 4.4 + 8.0i along c.", "The remaining notes are on the crystal's structure and ground state.", "The crystal lies 121 meV per atom above another structure of this formula, one from OQMD in space group Imm2."]}, "run_times": {"this_property": ["r²SCAN single point with independent-particle optics (9 atoms, 396 k-points, 147 bands, k·p interpolation between the k-points): 3.2 min on 4 vCPUs (Intel Xeon)."]}}